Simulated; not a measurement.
{"formula": "Ta5GaB2", "space_group": "I4/mcm", "property": "relaxed structure and formation energy", "method": {"name": "r²SCAN", "program": "dft", "known_error": "On alloys and other crystals with few anions or none in our tests, it missed measured formation enthalpies by 0.05 eV per atom and volumes by 1.5% on average. Its competing phases and elements may have used any of our builds. Put on one zero, their energies agreed within 0.13 meV per atom in nine of ten, but about one magnetic run in fifty ended in another state."}, "notes": ["A learned potential took the relaxation's first steps, and DFT finished it. No distortion of lower symmetry was looked for, except any that an order of spins or orbitals brings, so the crystal may be unstable against one.", "The values with spin–orbit coupling rest on a further run, with no atom moved. All the others leave it out.", "The hull is built from a list of measured and predicted phases of these elements, in the same method. Most of those were relaxed by a learned potential and then loosely by DFT, which in a few left the potential's cell as it was.", "In our tests the cohesive energies of 22 transition metals missed by 0.4 eV per atom on average, and a compound carries its elements' errors in proportion.", "The states at the Fermi level are averaged over about 0.1 eV.", "A label such as Ta1 counts that element's sites, in the structure's order.", "Our list of phases has no other structure of this formula, so none was compared."], "structure": {"cell": {"a": 6.257, "c": 11.656}, "sites": [["Ta", "4c", 0, 0, 0], ["Ta", "16l", 0.1675, 0.6675, 0.1356], ["Ga", "4a", 0, 0, 0.25], ["B", "8h", 0.3801, 0.8801, 0]], "relaxed_in": "r²SCAN", "before_relaxation": {"source": "a calculated one from the Alexandria database", "space_group": "I4/mcm", "cell": {"a": 6.291, "c": 11.721}, "sites": [["Ta", "4c", 0, 0, 0], ["Ta", "16l", 0.1669, 0.6669, 0.1354], ["Ga", "4a", 0, 0, 0.25], ["B", "8h", 0.379, 0.879, 0]]}}, "values": {"formation_energy_eV_per_atom": -0.572, "energy_above_hull_meV_per_atom": 19, "cohesive_energy_eV_per_atom": 7.45, "band_gap_eV": 0.0, "states_at_fermi_level_per_eV_per_atom": 0.41, "unenhanced_sommerfeld_coefficient_mJ_per_K2_per_mol_of_atoms": 0.96, "density_g_per_cm3": 14.5, "volume_Å3_per_atom": 14.26, "magnetic_order": "none", "formation_energy_with_spin_orbit_eV_per_atom": -0.578, "band_gap_with_spin_orbit_eV": 0.0, "states_at_fermi_level_with_spin_orbit_per_eV_per_atom": 0.42, "dimensions_of_bonding": 3, "is_polar": false, "nearest_neighbours_Å": {"B–B": 2.12, "Ta–B": 2.41, "Ta–Ga": 2.68}, "neighbours": {"Ta1": "4 B at 2.49 Å, 8 Ta at 2.82 Å and 2 Ga at 2.91 Å", "Ta2": "3 B (2 at 2.41 and 1 at 2.46 Å), 2 Ga at 2.68 Å and 11 Ta at 2.82 to 3.39 Å", "Ga": "10 Ta (8 at 2.68 and 2 at 2.91 Å)", "B": "1 B at 2.12 Å and 8 Ta (4 at 2.41, 2 at 2.46 and 2 at 2.49 Å)"}, "lowest_mixture_of_other_formulas": [{"formula": "Ta4GaB", "space_group": "P4/mcc", "share_of_atoms": 0.75, "formation_energy_eV_per_atom": -0.493, "structure_is_from": "OQMD"}, {"formula": "TaB", "space_group": "Cmcm", "share_of_atoms": 0.25, "formation_energy_eV_per_atom": -0.884, "structure_is_from": "the Materials Project"}], "energy_above_that_mixture_meV_per_atom": 19}, "notes_on_the_results": {"notes": ["The formation energy is relative to bcc Ta, α-Ga and α-rhombohedral B.", "The relaxed crystal is itself among the listed phases, one from Alexandria.", "No lower state came from starting with parallel spins."]}, "run_times": {"relaxation_and_ground_state": ["The learned potential PET-MAD, first guess at the structure, which DFT may not use (16 atoms): 11 s on 4 vCPUs (Intel Xeon).", "r²SCAN single point, 5 runs (16 atoms): from 12 s (36 k-points, spin-polarised) to 70 s (432 k-points) on 4 vCPUs, summing to 2.4 min.", "r²SCAN relaxation (16 atoms, 200 k-points, 6 steps): 9 s on 16 vCPUs (AMD EPYC).", "r²SCAN single point with band energies (16 atoms, 200 k-points, bands at 112 k-points): 23 s on 4 vCPUs (AMD EPYC 9R45).", "r²SCAN single point with density of states (16 atoms, 75 k-points, 600-point k-mesh for the density of states): 21 s on 4 vCPUs (Intel Xeon Platinum 8488C).", "r²SCAN+SOC single point with density of states (16 atoms, 75 k-points, 600-point k-mesh for the density of states): 3 s on one H100 GPU.", "Together these used 16 vCPU-minutes and 3 s of an H100."]}}